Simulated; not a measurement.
{"formula": "SrLa2O4", "space_group": "Cmcm", "property": "Seebeck coefficient against doping and temperature", "of": {"carriers": "electrons"}, "method": {"name": "Boltzmann equation at a constant relaxation time, on r²SCAN's bands with spin–orbit coupling", "program": "The DFT code and BoltzTraP2 26.3.1", "known_error": "In our only tests with gaps over 1 eV in r²SCAN, on three oxides and TiCoSb, whose gaps reach 2.2 eV, it fell short of all 14 measured coefficients, typically by a third. Our checks add no k-points between the lines that a note describes, so a value can occasionally be off by several times what they show, above all where many bands cross near an edge, as in a supercell."}, "notes": ["Each mass is that of one parabolic band with as many electrons and the same conductivity or Seebeck coefficient.", "The values without an axis are for grains of all orientations side by side.", "While one sign of carrier conducts, the coefficient depends on how the relaxation time changes with energy, and not on its length. The second set of values has scattering in proportion to the density of states, which in doped crystals missed measurements by more, nearly always falling short, and sometimes had the wrong sign.", "The highest power factor is sought among the dopings of 10¹⁷ to 10²¹ per cm³ that give the coefficient the carriers' own sign, and leave the Fermi level within 0.5 eV of the gap.", "Doping only moves the Fermi level in the static crystal's bands, which is crude at 10²¹ per cm³. Phonon drag and polarons are left out, and whether the crystal can be so doped or so heated isn't calculated.", "The remaining notes are on the crystal's structure and ground state.", "The gap in r²SCAN is typically 20 to 30% too narrow, by our tests."], "caution": "The crystal's structure or ground state is in some doubt; see the notes after the results.", "values": {"net_doping_per_cm3": [1e+18, 1e+19, 1e+20, 1e+21], "seebeck_coefficient_microvolt_per_K": {"300 K": [-484, -289, -117, -30], "600 K": [-576, -378, -190, -58], "900 K": [-629, -431, -239, -83]}, "seebeck_coefficient_with_scattering_by_density_of_states_microvolt_per_K": {"300 K": [-439, -246, -84, -10], "600 K": [-527, -330, -147, -26], "900 K": [-578, -380, -190, -45]}, "seebeck_coefficient_by_axis_microvolt_per_K": {"a": {"300 K": [-485, -290, -118, -33], "600 K": [-578, -381, -194, -65], "900 K": [-635, -437, -245, -94]}, "b": {"300 K": [-484, -289, -117, -30], "600 K": [-575, -378, -190, -59], "900 K": [-629, -431, -238, -81]}, "c": {"300 K": [-483, -288, -116, null], "600 K": [-571, -373, -184, null], "900 K": [-616, -418, -224, null]}}, "conductivity_over_relaxation_time_1e18_per_ohm_m_s": {"300 K": [0.032, 0.32, 3.1, 27], "600 K": [0.031, 0.31, 3.0, 27], "900 K": [0.03, 0.3, 2.9, 26]}, "conductivity_over_relaxation_time_by_axis_1e18_per_ohm_m_s": {"a": {"300 K": [0.044, 0.44, 4.3, 41], "600 K": [0.043, 0.43, 4.3, 41], "900 K": [0.043, 0.43, 4.2, 41]}, "b": {"300 K": [0.032, 0.32, 3.1, 28], "600 K": [0.031, 0.31, 3.1, 27], "900 K": [0.03, 0.3, 3.0, 26]}, "c": {"300 K": [0.019, 0.19, 1.8, null], "600 K": [0.018, 0.18, 1.8, null], "900 K": [0.017, 0.17, 1.6, null]}}, "fermi_level_above_the_conduction_band_bottom_eV": {"300 K": [-0.08, -0.02, 0.08, 0.36], "600 K": [-0.22, -0.09, 0.05, 0.35], "900 K": [-0.37, -0.19, 0.0, 0.34]}, "conductivity_mass_in_electron_masses": {"300 K": [0.89, 0.89, 0.91, 1.0], "600 K": [0.91, 0.92, 0.93, 1.0], "900 K": [0.94, 0.94, 0.96, 1.1]}, "seebeck_mass_in_electron_masses": {"300 K": [0.93, 0.93, 0.94, 0.99], "600 K": [0.95, 0.95, 0.95, 0.98], "900 K": [0.95, 0.96, 0.96, 0.97]}, "highest_power_factor_over_relaxation_time_1e10_W_per_m_K2_s": {"300 K": 4.3, "600 K": 12, "900 K": 21}, "doping_at_that_power_factor_per_cm3": {"300 K": 8e+19, "600 K": 2e+20, "900 K": 4e+20}, "seebeck_coefficient_at_that_power_factor_microvolt_per_K": {"300 K": -129, "600 K": -131, "900 K": -139}, "gap_of_these_bands_eV": 3.11}, "structure": {"cell": {"a": 3.558, "b": 11.897, "c": 11.508}, "sites": [["Sr", "4c", 0, 0.113, 0.25], ["La", "8f", 0, 0.3682, 0.075], ["O", "4a", 0, 0, 0], ["O", "4c", 0, 0.4705, 0.25], ["O", "8f", 0, 0.2667, 0.6112]], "relaxed_in": "r²SCAN", "starting_structure": "a calculated one from the Materials Project"}, "ground_state": {"method": "r²SCAN", "program": "dft", "energy_above_hull_meV_per_atom": 78, "magnetic_order": "none"}, "notes_on_the_results": {"notes": ["The bands have a gap of 3.11 eV, against a gap of 3.11 eV without spin–orbit coupling. r²SCAN puts empty f bands too low and filled ones too high, so these results would be unreliable if the narrow f bands of La lay near a band edge, which this calculation doesn't tell.", "Within 0.3 eV of their bottom, the conduction bands have minima at the zone-boundary point k = (0, 1, 0) (one valley). Here k is in the reciprocal axes of the conventional cell. Valleys with a barrier of under 15 meV between them count as one. Where two bands cross, the interpolation can make the crossing look like a valley.", "The sums count the calculated bands' states within 1.2 eV of the band edges, with BoltzTraP2's limit on the Fermi function's argument (fd._FD_XMAX) set to 60. For the second set, our script finds the mean squared velocity at each energy in bins of 0.005 meV, on up to eight randomly shifted k-meshes.", "BoltzTraP2 interpolated the bands from 972 k-points that symmetry leaves distinct, and misses further points near the edges by about 1 meV. The crystal's lattice planes lie up to 11.5 Å apart, so each k-point near a band edge was put on a line of 16 across the zone, at right angles to those planes. As a check, the sums were repeated with lines of half as many, and with a Fourier series that is smoother from one line to the next, each time with other random shifts. That changes the given tables of Seebeck coefficients and conductivities by 5% or less, with a coefficient's size taken as at least 86 μV/K and at most 500. Any that it changes by over 5%, or doesn't give, is null, as is an axis's coefficient wherever its conductivity is. So is any mass or power factor that rests on one, or itself changes by over 10%, or whose best doping isn't settled.", "The remaining notes are on the crystal's structure and ground state.", "Another structure of this formula, one from the Materials Project in space group Pnma, lies 35 meV per atom below the crystal."]}, "run_times": {"this_property": ["r²SCAN+SOC single point with band energies, 3 runs (14 atoms, 48 k-points): from 15 s (bands at 4 k-points) to 94 s (bands at 208 k-points) on 16 vCPUs (Intel Xeon), summing to 2.7 min.", "r²SCAN+SOC single point with band energies, 4 runs (14 atoms, 48 k-points, bands at 188 k-points): 75 s to 5.4 min each on 16 vCPUs (Intel Xeon), summing to 10 min.", "BoltzTraP2, band interpolation and Boltzmann transport, 3 runs (14 atoms, 15 bands): from 51 s (538 irreducible k-points) to 61 s (972 irreducible k-points) on 4 vCPUs (AMD EPYC), summing to 2.7 min.", "BoltzTraP2, band interpolation and search for valleys (14 atoms, 15 bands, 226 irreducible k-points): 2 s on 4 vCPUs (AMD EPYC).", "Together these used 3.7 vCPU-hours."]}}